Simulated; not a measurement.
{"series": "surface segregation, as the crystal changes (dopant: Ge; face: (110); cover: H)", "what_changes": "the crystal", "about": "These values are gathered from the members' own records, and the series may have further members that aren't given here. A pair of members is compared in the methods that have both. The methods disagree on it if two put it in opposite orders, each by more than any stated margin, and it's otherwise too close to tell if one is within that margin. Signs are counted likewise. A percentage is null where the mean size is within the margin. Agreement between methods doesn't show that they're right.", "quantities": [{"quantity": "the segregation energy from a deep layer to the lowest site in the outermost layer of the atoms that it replaces, with any cover left in place, in eV", "methods_and_checks": ["Plane-wave PAW DFT on slabs in the DFT code, with no zero-point terms. The structures were relaxed with r²SCAN+rVV10, and any other method is a single point on those. This sort of step missed our check against measurements. Against 6 measured segregation enthalpies on Si(001) and Ge(001), r²SCAN+rVV10 was off by 0.29 eV on average (53% of their mean size), and too low in 4. On the same structures the error was 0.30 eV (53%) in HSE06-D3(BJ), 0.26 eV (47%) in rev-vdW-DF2, 0.28 eV (51%) in RPBE. Of 9 differences over 0.3 eV between those cases, r²SCAN+rVV10 had the right sign in 8, and was off by 0.39 eV (72%) on average. The references are all one laboratory's, from growth that may not have reached equilibrium, and no compound was checked. RPBE has no dispersion term, so can put a state that dispersion binds, as it does a large adsorbed molecule, far too high. The methods' agreement is therefore also counted without it. "], "members": [{"member": "Si", "r²SCAN+rVV10": 0.12, "HSE06-D3(BJ)": 0.11, "rev-vdW-DF2": 0.11, "RPBE": 0.1, "ωB97M-V": 0.13}, {"member": "diamond", "r²SCAN+rVV10": -3.2, "HSE06-D3(BJ)": -3.06, "rev-vdW-DF2": -3.21, "RPBE": -3.23, "ωB97M-V": -3.19}], "agreement": {"margin": 0.03, "all methods but RPBE": {"on_each_member's_sign": {"agree": 2, "disagree": 0}, "on_each_pair's_order": {"agree": 1, "disagree": 0}}, "all methods": {"on_each_member's_sign": {"agree": 2, "disagree": 0}, "on_each_pair's_order": {"agree": 1, "disagree": 0}}, "HSE06-D3(BJ) against r²SCAN+rVV10": {"on_each_member's_sign": {"agree": 2, "disagree": 0}, "on_each_pair's_order": {"agree": 1, "disagree": 0}, "mean_difference": 0.065, "mean_absolute_difference_as_percent_of_the_mean_size": 4.5, "mean_absolute_difference_in_changes_between_members_as_percent_of_their_mean_size": 4.5}, "rev-vdW-DF2 against r²SCAN+rVV10": {"on_each_member's_sign": {"agree": 2, "disagree": 0}, "on_each_pair's_order": {"agree": 1, "disagree": 0}, "mean_difference": -0.01, "mean_absolute_difference_as_percent_of_the_mean_size": 0.6, "mean_absolute_difference_in_changes_between_members_as_percent_of_their_mean_size": 0.0}, "ωB97M-V against r²SCAN+rVV10": {"on_each_member's_sign": {"agree": 2, "disagree": 0}, "on_each_pair's_order": {"agree": 1, "disagree": 0}, "mean_difference": 0.01, "mean_absolute_difference_as_percent_of_the_mean_size": 0.6, "mean_absolute_difference_in_changes_between_members_as_percent_of_their_mean_size": 0.0}, "RPBE against r²SCAN+rVV10": {"on_each_member's_sign": {"agree": 2, "disagree": 0}, "on_each_pair's_order": {"agree": 1, "disagree": 0}, "mean_difference": -0.025, "mean_absolute_difference_as_percent_of_the_mean_size": 1.5, "mean_absolute_difference_in_changes_between_members_as_percent_of_their_mean_size": 0.3}}}, {"quantity": "the segregation energy from a deep layer to the lowest site in the second outermost layer of the atoms that it replaces, with any cover left in place, in eV", "methods_and_checks": ["Plane-wave PAW DFT on slabs in the DFT code, with no zero-point terms. The structures were relaxed with r²SCAN+rVV10, and any other method is a single point on those. This sort of step missed our check against measurements. Against 6 measured segregation enthalpies on Si(001) and Ge(001), r²SCAN+rVV10 was off by 0.29 eV on average (53% of their mean size), and too low in 4. On the same structures the error was 0.30 eV (53%) in HSE06-D3(BJ), 0.26 eV (47%) in rev-vdW-DF2, 0.28 eV (51%) in RPBE. Of 9 differences over 0.3 eV between those cases, r²SCAN+rVV10 had the right sign in 8, and was off by 0.39 eV (72%) on average. The references are all one laboratory's, from growth that may not have reached equilibrium, and no compound was checked. RPBE has no dispersion term, so can put a state that dispersion binds, as it does a large adsorbed molecule, far too high. The methods' agreement is therefore also counted without it. "], "members": [{"member": "Si", "r²SCAN+rVV10": 0.0, "HSE06-D3(BJ)": 0.0, "rev-vdW-DF2": -0.01, "RPBE": 0.0, "ωB97M-V": -0.01}, {"member": "diamond", "r²SCAN+rVV10": -1.19, "HSE06-D3(BJ)": -1.16, "rev-vdW-DF2": -1.16, "RPBE": -1.18, "ωB97M-V": -1.2}], "agreement": {"margin": 0.03, "all methods but RPBE": {"on_each_member's_sign": {"agree": 1, "disagree": 0, "too_close_to_tell": 1}, "on_each_pair's_order": {"agree": 1, "disagree": 0}}, "all methods": {"on_each_member's_sign": {"agree": 1, "disagree": 0, "too_close_to_tell": 1}, "on_each_pair's_order": {"agree": 1, "disagree": 0}}, "HSE06-D3(BJ) against r²SCAN+rVV10": {"on_each_member's_sign": {"agree": 1, "disagree": 0, "too_close_to_tell": 1}, "on_each_pair's_order": {"agree": 1, "disagree": 0}, "mean_difference": 0.015, "mean_absolute_difference_as_percent_of_the_mean_size": 2.5, "mean_absolute_difference_in_changes_between_members_as_percent_of_their_mean_size": 2.5}, "rev-vdW-DF2 against r²SCAN+rVV10": {"on_each_member's_sign": {"agree": 1, "disagree": 0, "too_close_to_tell": 1}, "on_each_pair's_order": {"agree": 1, "disagree": 0}, "mean_difference": 0.01, "mean_absolute_difference_as_percent_of_the_mean_size": 3.4, "mean_absolute_difference_in_changes_between_members_as_percent_of_their_mean_size": 3.4}, "ωB97M-V against r²SCAN+rVV10": {"on_each_member's_sign": {"agree": 1, "disagree": 0, "too_close_to_tell": 1}, "on_each_pair's_order": {"agree": 1, "disagree": 0}, "mean_difference": -0.01, "mean_absolute_difference_as_percent_of_the_mean_size": 1.7, "mean_absolute_difference_in_changes_between_members_as_percent_of_their_mean_size": 0.0}, "RPBE against r²SCAN+rVV10": {"on_each_member's_sign": {"agree": 1, "disagree": 0, "too_close_to_tell": 1}, "on_each_pair's_order": {"agree": 1, "disagree": 0}, "mean_difference": 0.005, "mean_absolute_difference_as_percent_of_the_mean_size": 0.8, "mean_absolute_difference_in_changes_between_members_as_percent_of_their_mean_size": 0.8}}}]}